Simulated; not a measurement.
{"formula": "TlSn2Br6", "space_group": "C2/m", "property": "Bader charges", "method": {"name": "r²SCAN+rVV10, with Bader's analysis of the density", "program": "our DFT code", "known_error": "In our tests on over 100 crystals, our DFT code's and VASP's mean charges of an element differed by 0.01 e in the median, and by about 0.3 e at most, in perchlorates, where our DFT code's match a calculation with all the electrons."}, "notes": ["A Bader charge is not an oxidation state: in a salt it's usually smaller, and in an alloy it also counts how the atoms share the space.", "Our own script averages the atoms' charges, and gives any maximum of the density on a bond between two like atoms of a non-metal or metalloid to those atoms.", "Electrons between the atoms, as in an electride, count as an atom's unless the density has a maximum there.", "The values leave out spin–orbit coupling."], "caution": "The crystal's structure or ground state is in some doubt; see the notes after the results.", "values": {"mean_charges_e": {"Tl": 0.72, "Sn": 1.27, "Br": -0.54}, "mean_basin_volumes_Å3": {"Tl": 32.0, "Sn": 23.8, "Br": 38.7}}, "structure": {"cell": {"a": 13.392, "b": 5.458, "c": 10.313, "beta": 122.02}, "sites": [["Tl", "2a", 0, 0, 0], ["Sn", "4i", 0.197, 0, 0.6742], ["Br", "4i", 0.0067, 0, 0.6862], ["Br", "4i", 0.2897, 0, 0.367], ["Br", "4i", 0.3422, 0, 0.9732]], "relaxed_in": "r²SCAN+rVV10", "starting_structure": "a calculated one from the Alexandria database"}, "ground_state": {"method": "r²SCAN+rVV10", "program": "our DFT code", "energy_above_hull_meV_per_atom": 91, "magnetic_order": "none"}, "notes_on_the_results": {"notes": ["The basins leave out 2% of the cell, where the density is under 0.001 electrons per bohr³.", "The remaining notes are on the crystal's structure and ground state.", "The crystal's relaxation moved far from the starting structure.", "In our runs, under 1% of the halogen-rich crystals that began from a measured structure were metals without moments. So the real crystal may distort, split its valences or take moments, and have a gap, though HSE06 seldom opened one in such a metal's own structure."]}, "run_times": {"this_property": ["Our DFT code, r²SCAN+rVV10 single point with Bader charges (9 atoms, 288 k-points): 16 s on 16 vCPUs (Intel Xeon)."]}}